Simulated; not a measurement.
{"title": "Co-reactant's ligand exchange, on α-cristobalite SiO₂(101) with 4.9 single silanols per nm²: first SiH₂(NEt₂)₂ binds at O–H and loses NEt₂ as HNEt₂; and in this step H₂O replaces the grafted group's H with OH, releasing H₂", "sort": "co-reactant's ligand exchange", "process": "Steps of this sort occur in a co-reactant's half-cycle of atomic layer deposition. These molecules and this surface are one of many combinations that were calculated for comparison, and need not be a working process.", "equation": "O–SiH₂(NEt₂)* + H₂O → O–SiH(NEt₂)(OH)* + H₂", "notation": "A star marks what is bound to the surface. The atoms before a grafted atom count the surface's hydrogens that its ligands have taken, and it may be bonded to more. NEt₂ is diethylamido.", "surface": "α-cristobalite SiO₂(101) with 4.9 single silanols per nm², carrying the product of O–H* + SiH₂(NEt₂)₂ → O–SiH₂(NEt₂)* + HNEt₂. Its Si atom is bonded to one O of the face's own", "molecules": ["SiH₂(NEt₂)₂, bis(diethylamino)silane (BDEAS)", "H₂O, water", "H₂, hydrogen"], "series": [{"series": "on α-cristobalite SiO₂(101) with 4.9 single silanols per nm²: first SiH₂(NEt₂)₂ binds at O–H and loses NEt₂ as HNEt₂; and in this step H₂O replaces the grafted group's L with OH, releasing HL", "what_changes": "which ligand L reacts", "here": "H"}, {"series": "on α-cristobalite SiO₂(101) with 4.9 single silanols per nm²: first SiH₂(NEt₂)₂ binds at O–H and loses NEt₂ as HNEt₂; and in this step HY replaces the grafted group's H with Y, releasing H₂", "what_changes": "the molecule HY", "here": "H₂O"}], "method": {"slab": "The slab was cut from the bulk crystal, with two sheets of tetrahedra. Its lowest layers are held at the bulk's places, and their cut bonds are capped with H. Its top was annealed with the learned potential PET-MAD-S 1.6, and r²SCAN+rVV10 then chose among several forms. The cell has r²SCAN+rVV10's own lattice constants. For this record DFT relaxed all but the 40 held atoms of the slab's 129 (Si₃₃C₄H₂₇NO₆₄), in a periodic cell of 12.86 by 12.86 Å at 99° (1.63 nm²) that is 27.5 Å high. Any DFT that went into making the slab beforehand, as for its lattice constants, was done in our DFT code, another plane-wave PAW code.", "dft": "Plane-wave PAW DFT in VASP 6.6.1, with a cutoff of 500 eV, the Γ point alone, Gaussian smearing of 0.01 eV and a dipole correction. Each gas is one molecule in a box, at the same cutoff. The PAW datasets are VASP's C_GW_new, H_GW, N_GW_new, O_GW_new and Si, whose projectors are applied in real space on slabs. Structures were converged on r²SCAN+rVV10's own forces, to 0.03 eV/Å unless a doubt says otherwise, by our optimiser, in which a learned potential only chooses the next point. Each energy is then a single point from a fresh start, with its total moment held at a whole number. Where a closed shell on a slab had orbitals that polarise easily, or a narrow gap, a start with opposed moments was tried too, and a triplet if that won, if the gap was narrow or, in r²SCAN+rVV10, if one atom had filled and empty levels close together. A molecule with a small gap was tried at other total moments. Other methods began from r²SCAN+rVV10's moments, and on a slab kept an open shell's total. The lowest state is given, and that search can miss a lower one. The values in HSE06-D3(BJ), rev-vdW-DF2 and RPBE are such single points on r²SCAN+rVV10's structures, and not those methods' own minima or saddles. RPBE has no dispersion term, so can put a state that dispersion binds, as it does a large adsorbed molecule, far too high. Short launches in RPBE start each run, seed its spins, and print the charges of r²SCAN+rVV10's orbitals, which they then hold still. Their energies and forces, of which VASP can warn, aren't used.", "search": "Paths were searched with the potential PET-MAD (PET-MAD-S 1.6, learned from r²SCAN without spin), with D3(BJ) added. From 5 choices of reacting atoms it relaxed 205 poses with the bonds half made, tried to climb from 32 of them to saddles, and drove the bonds from 20 other starts, and found 50 paths, repeats included. The choices were of these sorts: at the grafted Si, with the molecule's hydrogen going straight to the H; at the grafted Si, with the molecule's proton passed on by an OH bonded to one Si. A second learned potential made 177 further searches for saddles and relaxed 200 poses of the adsorbed gas. The path that is given began as the second potential's proposal. 9 of the lowest paths were then tried in DFT. The record gives one that runs downhill from the gas if there is one, and otherwise the lowest, preferring those without side reactions. Each saddle has a negative curvature in DFT, and was followed down on both sides. A lower path, or another reaction altogether, may exist. Any barrier between the gas and the path's start wasn't searched for in DFT.", "clusters": "A value “on a cluster” is the slab's in HSE06-D3(BJ), plus the named method's less HSE06-D3(BJ)'s on H11NO3Si2, which is cut from each structure around the reacting atoms, with H on its 6 cut bonds. A gas is its own cluster. Those runs are PySCF's, all-electron and scalar-relativistic (X2C), with density fitting and no counterpoise correction. The functionals are in x2c-TZVPPall with added diffuse functions, and the VV10 and rVV10 terms are evaluated on densities that were converged without them. CCSD(T) is on restricted Hartree–Fock orbitals in x2c-TZVPPall, with a frozen core, and without the empty natural orbitals that MP2 and HSE06 hardly fill. MP2 adds those orbitals and the step to x2c-QZVPPall with diffuse functions, without extrapolating. Whatever the cluster leaves out, such as most of a molecule's binding by dispersion, stays the hybrid's. As a test of the cut, the change from r²SCAN+rVV10 to HSE06-D3(BJ) in the barrier differs by 0.05 eV between cluster and slab, or 3% of that value. In six other cases, ωB97M-V's values on a cluster lay a mean 0.07 eV (6%) from its values on the whole slab in our DFT code, mostly binding more, and 0.19 eV (25%) for one adsorption.", "zero_point_terms": "They are harmonic, from the vibrations of 11 atoms at and around the reacting bonds, with all the others held. Each is for r²SCAN+rVV10's own states, and needn't suit a method whose value is between others. DFT's are from central differences of 0.03 Å, which soften the turning of an X–H, so that a free H₂'s or HF's reads up to about 200i cm⁻¹. "}, "known_errors": ["This sort of step missed our check against measurements. Against 4 measured apparent activation energies, of silanes with silica's OH and of water with Al–CH₃, with zero-point terms added, r²SCAN+rVV10 was off by 0.27 eV on average (31% of their mean size), and too low in 2. On the same structures the error was 0.26 eV (30%) in HSE06-D3(BJ), 0.28 eV (33%) in rev-vdW-DF2, 0.48 eV (56%) in RPBE. Of 5 differences over 0.3 eV between those cases, r²SCAN+rVV10 had the right sign in 3, and was off by 0.45 eV (55%) on average. One reference was measured in supercritical CO₂, and one is our slope through two measured rates. No barrier of a metal precursor, or on a nitride, was checked. As a rough test of energies, one molecule's ligand exchanges in r²SCAN+rVV10 released this share of a whole cycle's measured heat, which includes the film's condensation: 72% for Al₂O₃. These checks, and any counts of repeated searches, are from calculations in our DFT code, another code. On our DFT code's structures for 81 cases, VASP's barriers and energies differed from that code's by a mean 0.016 eV in r²SCAN+rVV10 (1.4% of their mean size), by 0.009 eV or less in HSE06-D3(BJ) and RPBE (under 1%), and by 0.031 eV in rev-vdW-DF2 (3%). In the 38 quickest of 64 cases that were repeated whole, r²SCAN+rVV10's values differed by a median 0.013 eV (1%). But three of those searches ended with another path or site, and had values up to fourfold, or 1.5 eV, apart.", "In 97 random steps of this kind, searched with one potential, a second search with twice the tries found a path more than 0.1 eV lower, or one with no barrier, in 16, where barriers averaged 0.9 eV. Three slower ones hadn't ended, and neither search can find a mechanism that wasn't among its routes.", "In our DFT code, a finer k-mesh moved barriers and reaction energies by under 0.01 eV on average (under 1%), and by 0.17 eV at most.", "Energies are electronic ones, extrapolated to no smearing, with no zero-point, thermal or entropy terms and no spin–orbit coupling. They hold for this slab and coverage, and the slab's size wasn't varied for this case."], "doubts": ["Some of these results are doubtful; see the notes after them."], "reacting_bonds": {"site_and_mechanism": "at the grafted Si, with the molecule's proton passed on by an OH bonded to one Si", "bonds_to_form": ["Si112–O130", "H131–O97", "H101–H113"], "bonds_to_break": ["O130–H131", "O97–H101", "Si112–H113"]}, "outcome": "One saddle was found on the path.", "values": [{"quantity": "barrier", "definition": "The energy of the saddle less that of the adsorbed complex. The path itself starts 0.53 eV above the latter, and no barrier between those two was calculated.", "eV": {"r²SCAN+rVV10": 1.45, "CCSD(T) on a cluster": 1.85, "HSE06-D3(BJ)": 1.59, "rev-vdW-DF2": 1.47, "RPBE": 1.66, "ωB97M-V on a cluster": 1.78}, "agreement": "The slab's 3 methods with dispersion span 0.14 eV, or 10% of r²SCAN+rVV10's value.", "zero_point_term_to_add_eV": {"r²SCAN+rVV10": -0.11}}, {"quantity": "saddle's energy from the gas", "definition": "The energy of the saddle less that of the reactants apart. It's negative where the saddle lies below the gas's level.", "eV": {"r²SCAN+rVV10": 0.7, "CCSD(T) on a cluster": 1.13, "HSE06-D3(BJ)": 0.87, "rev-vdW-DF2": 0.79, "RPBE": 1.34, "ωB97M-V on a cluster": 1.06}, "agreement": "The slab's 3 methods with dispersion agree on the sign, and span 0.17 eV, or 24% of r²SCAN+rVV10's value. RPBE, without dispersion, has the same sign as r²SCAN+rVV10.", "zero_point_term_to_add_eV": {"r²SCAN+rVV10": 0.0}}, {"quantity": "reverse barrier", "definition": "The energy of the saddle less that of the path's end.", "eV": {"r²SCAN+rVV10": 1.43, "CCSD(T) on a cluster": 1.74, "HSE06-D3(BJ)": 1.43, "rev-vdW-DF2": 1.27, "RPBE": 1.26, "ωB97M-V on a cluster": 1.71}, "agreement": "The slab's 3 methods with dispersion span 0.16 eV, or 11% of r²SCAN+rVV10's value.", "zero_point_term_to_add_eV": {"r²SCAN+rVV10": 0.0}}, {"quantity": "adsorption energy", "definition": "The energy of the adsorbed complex less that of the reactants apart. It's negative where the gas binds, before it reacts. Only places near the reacting sites were searched.", "eV": {"r²SCAN+rVV10": -0.75, "CCSD(T) on a cluster": -0.72, "HSE06-D3(BJ)": -0.73, "rev-vdW-DF2": -0.68, "RPBE": -0.33, "ωB97M-V on a cluster": -0.72}, "agreement": "The slab's 3 methods with dispersion agree on the sign, and span 0.07 eV, or 9% of r²SCAN+rVV10's value. RPBE, without dispersion, has the same sign as r²SCAN+rVV10.", "zero_point_term_to_add_eV": {"r²SCAN+rVV10": 0.11}}, {"quantity": "reaction energy", "definition": "The energy of the products apart less that of the reactants apart. It's negative where the step releases energy. The surface after was relaxed from this path's end, and may not be in its lowest form.", "eV": {"r²SCAN+rVV10": -1.13, "CCSD(T) on a cluster": -1.05, "HSE06-D3(BJ)": -1.0, "rev-vdW-DF2": -0.99, "RPBE": -0.76, "ωB97M-V on a cluster": -1.06}, "agreement": "The slab's 3 methods with dispersion agree on the sign, and span 0.14 eV, or 12% of r²SCAN+rVV10's value. RPBE, without dispersion, has the same sign as r²SCAN+rVV10.", "zero_point_term_to_add_eV": {"r²SCAN+rVV10": -0.13}}, {"quantity": "reaction energy to the lowest product found", "definition": "The same equation's energy, to the lowest product of a separate search over sites and conformers, which a learned potential proposed and DFT relaxed. No path to that product was calculated. This case's series take this value. Its route or site, before it relaxed: at the grafted Si, with the molecule's proton passed on by an OH bonded to one Si. In it O97 is bonded to H131 and Si73; Si112 is bonded to H114, O105, O130 and N117; O130 is bonded to H132 and Si112; H131 is bonded to O97.", "eV": {"r²SCAN+rVV10": -1.27, "HSE06-D3(BJ)": -1.13, "rev-vdW-DF2": -1.13, "RPBE": -0.97}, "agreement": "The slab's 3 methods with dispersion agree on the sign, and span 0.14 eV, or 11% of r²SCAN+rVV10's value. RPBE, without dispersion, has the same sign as r²SCAN+rVV10."}, {"quantity": "reaction energy before anything leaves", "definition": "The energy of the path's end less that of the reactants apart.", "eV": {"r²SCAN+rVV10": -0.72, "CCSD(T) on a cluster": -0.61, "HSE06-D3(BJ)": -0.56, "rev-vdW-DF2": -0.48, "RPBE": 0.07, "ωB97M-V on a cluster": -0.65}, "agreement": "The slab's 3 methods with dispersion agree on the sign, and span 0.24 eV, or 33% of r²SCAN+rVV10's value. RPBE, without dispersion, has the opposite sign to r²SCAN+rVV10.", "zero_point_term_to_add_eV": {"r²SCAN+rVV10": 0.0}}, {"quantity": "desorption energy of what leaves", "definition": "The energy of the products apart less that of the path's end. It includes the surface's relaxation afterwards, and no barrier to it was searched for.", "eV": {"r²SCAN+rVV10": -0.41, "CCSD(T) on a cluster": -0.44, "HSE06-D3(BJ)": -0.44, "rev-vdW-DF2": -0.51, "RPBE": -0.84, "ωB97M-V on a cluster": -0.41}, "agreement": "The slab's 3 methods with dispersion agree on the sign, and span 0.10 eV, or 24% of r²SCAN+rVV10's value. RPBE, without dispersion, has the same sign as r²SCAN+rVV10.", "zero_point_term_to_add_eV": {"r²SCAN+rVV10": -0.13}}], "rate_constants": {"about": "log₁₀ of rates in s⁻¹ over one saddle at one site, by harmonic transition-state theory. Each takes its method's energies, and r²SCAN+rVV10's quantum vibrations of the atoms that the zero-point terms cover, with those under 50 cm⁻¹ raised to that. The spread is that of the methods with dispersion. It isn't the whole error, since tunnelling, other paths, anharmonic motion and the other atoms' entropy are left out. None is given where a barrier is too low for the theory, or from a molecule that the method binds by under 3kT. They haven't been checked against measurements, and aren't rates of growth or etching.", "tables": [{"of": "From the gas over the saddle. It's for a free site and an ideal gas at 1 Torr, and holds while adsorbed molecules mostly desorb again. None is given where they would mostly fill the site.", "rates": [{"celsius": 100, "log10_per_second": {"r²SCAN+rVV10": -7.8, "CCSD(T) on a cluster": -13.6, "HSE06-D3(BJ)": -10.0, "rev-vdW-DF2": -8.9, "RPBE": -16.4, "ωB97M-V on a cluster": -12.6}, "spread_in_decades": 5.8}, {"celsius": 200, "log10_per_second": {"r²SCAN+rVV10": -6.0, "CCSD(T) on a cluster": -10.6, "HSE06-D3(BJ)": -7.7, "rev-vdW-DF2": -6.9, "RPBE": -12.7, "ωB97M-V on a cluster": -9.8}, "spread_in_decades": 4.6}, {"celsius": 300, "log10_per_second": {"r²SCAN+rVV10": -4.8, "CCSD(T) on a cluster": -8.6, "HSE06-D3(BJ)": -6.2, "rev-vdW-DF2": -5.6, "RPBE": -10.4, "ωB97M-V on a cluster": -7.9}, "spread_in_decades": 3.8}, {"celsius": 400, "log10_per_second": {"r²SCAN+rVV10": -4.0, "CCSD(T) on a cluster": -7.2, "HSE06-D3(BJ)": -5.2, "rev-vdW-DF2": -4.6, "RPBE": -8.7, "ωB97M-V on a cluster": -6.6}, "spread_in_decades": 3.2}]}, {"of": "From the adsorbed complex over the saddle. The molecule can desorb instead, so this doesn't rank gases by how readily they react.", "rates": [{"celsius": 100, "log10_per_second": {"r²SCAN+rVV10": -6.2, "CCSD(T) on a cluster": -11.5, "HSE06-D3(BJ)": -8.1, "rev-vdW-DF2": -6.3, "RPBE": -9.0, "ωB97M-V on a cluster": -10.6}, "spread_in_decades": 5.3}, {"celsius": 200, "log10_per_second": {"r²SCAN+rVV10": -2.4, "CCSD(T) on a cluster": -6.7, "HSE06-D3(BJ)": -3.9, "rev-vdW-DF2": -2.6, "RPBE": -4.7, "ωB97M-V on a cluster": -5.9}, "spread_in_decades": 4.3}, {"celsius": 300, "log10_per_second": {"r²SCAN+rVV10": 0.0, "CCSD(T) on a cluster": -3.5, "HSE06-D3(BJ)": -1.3, "rev-vdW-DF2": -0.1, "RPBE": -1.9, "ωB97M-V on a cluster": -2.9}, "spread_in_decades": 3.5}, {"celsius": 400, "log10_per_second": {"r²SCAN+rVV10": 1.7, "CCSD(T) on a cluster": -1.3, "HSE06-D3(BJ)": 0.6, "rev-vdW-DF2": 1.6, "RPBE": 0.1, "ωB97M-V on a cluster": -0.8}, "spread_in_decades": 3.0}]}]}, "notes": ["HSE06-D3(BJ)'s exact exchange is on VASP's coarser grid (PRECFOCK = Fast). "], "states": {"about": "All of these are r²SCAN+rVV10's, unless a key names another method. An atom's number is its place in the cell, and a bonded neighbour is any atom within about 1.3 times the sum of the covalent radii, which at a saddle can be a mere contact. Energies count from the surface before the step, with any arriving gas far away. An imaginary wavenumber is from DFT's curvature along a direction that the optimiser's model gave, so its size is roughly a lower limit. Stiff vibrations are the harmonic ones above 1300 cm⁻¹, of the atoms around the reacting bonds alone. A slab's gap and edges are those of the whole thin slab at its k-points, surface states and underside included, so they aren't the material's own. Where a molecule has no bound empty level, its LUMO is a state of its box. The dipole is the whole cell's, and is positive where its positive end is on top. Bader's charges are from VASP's smooth valence density, in basins that critic2 found, and in tests lay up to 0.23 e from those of our DFT code (about 6% of Si's, and 10% of H's). ", "in_order": [{"state": "the surface before the step", "is": "a minimum", "lengths_Å": {"H101–H113": 4.07, "O97–H101": 0.97, "Si112–H113": 1.48}, "stiff_vibrations_per_cm": [2221, 2230, 3720], "bonded_neighbours_Å": {"O97": "H101 0.97, Si73 1.62", "H101": "O97 0.97", "Si112": "H114 1.48, H113 1.48, O105 1.63, N117 1.75", "H113": "Si112 1.48"}, "bader_charges_e": {"O97": -1.5, "H101": 0.7, "Si112": 2.89, "H113": -0.65}, "gap_eV": {"r²SCAN+rVV10": 5.19, "HSE06-D3(BJ)": 6.03}, "band_edges_from_the_vacuum_eV": {"r²SCAN+rVV10": {"highest_filled": -6.24, "lowest_empty": -1.05}, "HSE06-D3(BJ)": {"highest_filled": -6.91, "lowest_empty": -0.88}}, "dipole_e_Å": 0.4}, {"state": "the arriving gas", "is": "a molecule of H₂O", "lengths_Å": {"O130–H131": 0.96}, "stiff_vibrations_per_cm": [1629, 3778, 3882], "bonded_neighbours_Å": {"O130": "H131 0.96, H132 0.96", "H131": "O130 0.96"}, "bader_charges_e": {"O130": -1.25, "H131": 0.62}, "homo_lumo_gap_eV": {"r²SCAN+rVV10": 7.19, "HSE06-D3(BJ)": 7.95}}, {"state": "the adsorbed complex", "is": "a minimum off the path, the lowest that was found with the gas whole, which may lie at another site", "energy_eV": -0.75, "lengths_Å": {"O130–H131": 0.99, "H131–O98": 1.71, "O130–H104": 1.76}, "stiff_vibrations_per_cm": [1652, 2212, 2242, 3249, 3713, 3841], "bonded_neighbours_Å": {"O98": "H102 1.02, Si74 1.62", "H104": "O100 0.98", "O130": "H132 0.96, H131 0.99", "H131": "O130 0.99"}, "bader_charges_e": {"O98": -1.51, "H104": 0.68, "O130": -1.3, "H131": 0.68, "sum over the atoms from the gas": 0.01}, "gap_eV": {"r²SCAN+rVV10": 5.38, "HSE06-D3(BJ)": 6.05}, "dipole_e_Å": 0.65}, {"state": "the path's start", "is": "a minimum", "energy_eV": -0.22, "lengths_Å": {"Si112–O130": 2.75, "H131–O97": 2.92, "H101–H113": 1.74, "O130–H131": 0.97, "O97–H101": 0.96, "Si112–H113": 1.48}}, {"state": "the saddle", "is": "a saddle", "energy_eV": 0.7, "lengths_Å": {"Si112–O130": 1.78, "H131–O97": 1.24, "H101–H113": 0.97, "O130–H131": 1.16, "O97–H101": 1.22, "Si112–H113": 1.67}, "angles_deg": {"H131–O130–Si112": 115, "H113–Si112–O130": 84, "O130–H131–O97": 153, "H101–O97–H131": 80, "O97–H101–H113": 165, "Si112–H113–H101": 120}, "imaginary_wavenumber_per_cm": 1026, "stiff_vibrations_per_cm": [1357, 1625, 1849, 2086, 2148, 3773], "bonded_neighbours_Å": {"O97": "H101 1.22, H131 1.24, Si73 1.62", "H101": "H113 0.97, O97 1.22", "Si112": "H114 1.49, H113 1.67, O105 1.64, O130 1.78, N117 1.77", "H113": "H101 0.97, Si112 1.67", "O130": "H132 0.97, H131 1.16, Si112 1.78", "H131": "O130 1.16, O97 1.24"}, "bader_charges_e": {"O97": -1.43, "H101": 0.46, "Si112": 3.02, "H113": -0.53, "O130": -1.45, "H131": 0.68}, "gap_eV": {"r²SCAN+rVV10": 4.84, "HSE06-D3(BJ)": 5.65}, "dipole_e_Å": 0.3}, {"state": "the path's end", "is": "a minimum", "energy_eV": -0.72, "lengths_Å": {"Si112–O130": 1.65, "H131–O97": 0.97, "H101–H113": 0.74, "O130–H131": 1.75, "O97–H101": 2.56, "Si112–H113": 2.77}, "stiff_vibrations_per_cm": [2244, 3514, 3696, 4411], "bonded_neighbours_Å": {"O97": "H131 0.97, Si73 1.61", "H101": "H113 0.74", "Si112": "H114 1.48, O105 1.62, O130 1.65, N117 1.72", "H113": "H101 0.74", "O130": "H132 0.97, Si112 1.65", "H131": "O97 0.97"}, "bader_charges_e": {"O97": -1.52, "H101": 0.02, "Si112": 3.04, "H113": -0.02, "O130": -1.5, "H131": 0.7}, "gap_eV": {"r²SCAN+rVV10": 4.98, "HSE06-D3(BJ)": 5.8}, "dipole_e_Å": 0.41}, {"state": "the surface after the step", "is": "a minimum", "lengths_Å": {"Si112–O130": 1.64, "H131–O97": 0.98, "O130–H131": 1.67}, "stiff_vibrations_per_cm": [2239, 3414, 3656], "bonded_neighbours_Å": {"O97": "H131 0.98, Si73 1.60", "Si112": "H114 1.48, O105 1.61, O130 1.64, N117 1.73", "O130": "H132 0.97, Si112 1.64", "H131": "O97 0.98"}, "bader_charges_e": {"O97": -1.53, "Si112": 3.04, "O130": -1.51, "H131": 0.7}, "gap_eV": {"r²SCAN+rVV10": 4.92, "HSE06-D3(BJ)": 5.74}, "band_edges_from_the_vacuum_eV": {"r²SCAN+rVV10": {"highest_filled": -5.93, "lowest_empty": -1.01}, "HSE06-D3(BJ)": {"highest_filled": -6.63, "lowest_empty": -0.89}}, "dipole_e_Å": 0.42}, {"state": "the leaving gas", "is": "a molecule of H₂", "lengths_Å": {"H101–H113": 0.74}, "stiff_vibrations_per_cm": [4376], "bonded_neighbours_Å": {"H101": "H113 0.74", "H113": "H101 0.74"}, "bader_charges_e": {"H101": -0.03, "H113": 0.03}, "homo_lumo_gap_eV": {"r²SCAN+rVV10": 10.86, "HSE06-D3(BJ)": 11.46}}]}, "structures": {"about": "Positions in Å of the reacting groups and the atoms that hold them, with the vacuum along +z. The slab is periodic in its plane, so two bonded atoms may be printed a cell apart. The minima and saddles are r²SCAN+rVV10's.", "the path's start": "Si73 4.93 7.41 12.43; O97 5.24 7.84 13.96; H101 4.94 8.67 14.34; O105 4.90 11.65 14.26; Si112 4.40 11.07 15.69; H113 4.28 9.60 15.65; H114 5.23 11.60 16.78; N117 2.73 11.55 15.94; O130 6.90 9.93 15.80; H131 7.41 9.30 15.27; H132 7.52 10.65 15.98", "the saddle": "Si73 4.91 7.35 12.34; O97 4.86 7.88 13.87; H101 4.22 8.91 13.97; O105 4.95 11.81 14.35; Si112 4.58 10.65 15.45; H113 3.92 9.81 14.17; H114 5.21 11.29 16.64; N117 2.92 10.49 16.05; O130 5.76 9.32 15.46; H131 5.58 8.49 14.67; H132 6.69 9.51 15.67", "the path's end": "Si73 5.01 7.40 12.43; O97 5.40 7.53 13.98; H101 3.66 9.40 13.89; O105 5.03 11.90 14.29; Si112 5.09 11.12 15.70; H113 4.06 9.85 13.46; H114 5.81 11.98 16.65; N117 3.49 10.73 16.19; O130 5.89 9.69 15.53; H131 5.42 8.37 14.48; H132 6.83 9.68 15.30"}, "notes_on_the_results": {"doubts": ["The path's start lies 0.53 eV above the adsorbed complex. No path up to it was converged, so a higher saddle may lie there. Or a much easier way may start from that complex.", "The products apart lie below the path's end, so the surface or the molecule has rearranged, and the desorption energy is no plain binding energy."]}, "run_times": ["search for the lowest product with the learned potential PET-MAD and D3(BJ), 2 runs (132 to 145 atoms): 710 to 1,107 s each on 16 vCPUs (AMD EPYC).", "first guesses at the step's saddles with the learned potential PET-MAD and D3(BJ), 2 runs (132 to 145 atoms): 703 to 713 s each on 16 vCPUs (AMD EPYC).", "relaxations with a learned potential, and not DFT, 3 runs (129 to 132 atoms): 37 to 60 s each on one shared H100.", "checks of the proposed structures with the learned potential PET-MAD and D3(BJ), 3 runs (132 to 145 atoms): 37 to 328 s each on 8 vCPUs (AMD EPYC).", "search for the step's paths with the learned potential PET-MAD and D3(BJ) (132 atoms): 7,283 s on 16 vCPUs (AMD EPYC).", "searches for saddles and their ends with a learned potential, and not DFT, 3 runs (132 atoms): 46 to 124 s each on one shared H100.", "single points of a molecule or a capped cluster in HSE06-D3(BJ), ωB97M-V, r²SCAN+rVV10, in a triple-zeta basis, in PySCF, 7 runs (2 to 17 atoms): 5 to 100 s each on 8 vCPUs (AMD EPYC, Intel Xeon).", "CCSD(T) of a molecule or a capped cluster in a triple-zeta basis, with MP2 in a quadruple-zeta one, in PySCF, 7 runs (2 to 17 atoms): 4 to 338 s each on 8 vCPUs (AMD EPYC)."]}